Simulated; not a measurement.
{"formula": "TlYS2", "space_group": "R-3m", "property": "Seebeck coefficient against doping and temperature", "of": {"carriers": "electrons"}, "method": {"name": "Boltzmann equation at a constant relaxation time, on HSE06's bands with spin–orbit coupling, as our own script fitted them to its levels and r²SCAN's", "program": "The DFT code and BoltzTraP2 26.3.1", "known_error": "In our only tests with gaps over 1 eV in r²SCAN, on three oxides and TiCoSb, whose gaps reach 2.2 eV, it fell short of all 14 measured coefficients, typically by a third."}, "notes": ["BoltzTraP2 interpolated the bands from 190 k-points that symmetry leaves distinct, and misses further points near the edges by about 1 meV.", "Each mass is that of one parabolic band with as many electrons and the same conductivity or Seebeck coefficient.", "The values without an axis are for grains of all orientations side by side.", "While one sign of carrier conducts, the coefficient depends on how the relaxation time changes with energy, and not on its length. The second set of values has scattering in proportion to the density of states, which in doped crystals missed measurements by more, nearly always falling short, and sometimes had the wrong sign.", "Doping only moves the Fermi level in the static crystal's bands, which is crude at 10²¹ per cm³. Phonon drag and polarons are left out, and whether the crystal can be so doped or so heated isn't calculated.", "The remaining notes are on the crystal's structure and ground state.", "The gap in r²SCAN+rVV10 is typically 20 to 30% too narrow, by our tests.", "With spin–orbit coupling a gap in r²SCAN+rVV10 is usually too narrow, so it needn't be nearer the real one than the gap without."], "caution": "Some of these results are doubtful; see the notes after them.", "structure": {"cell": {"a": 3.994, "c": 22.37}, "sites": [["Tl", "3a", 0, 0, 0], ["Y", "3b", 0, 0, 0.5], ["S", "6c", 0, 0, 0.2334]], "relaxed_in": "r²SCAN+rVV10", "starting_structure": "a calculated one from the Materials Project"}, "values": {"net_doping_per_cm3": [1e+18, 1e+19, 1e+20, 1e+21], "seebeck_coefficient_microvolt_per_K": {"300 K": [-590, -392, -201, -58], "600 K": [-675, -477, -281, -108], "900 K": [-726, -528, -331, -149]}, "seebeck_coefficient_with_scattering_by_density_of_states_microvolt_per_K": {"300 K": [-548, -351, -166, -37], "600 K": [-632, -434, -240, -67], "900 K": [-675, -477, -280, -95]}, "seebeck_coefficient_by_axis_microvolt_per_K": {"a": {"300 K": [-596, -399, -207, -63], "600 K": [-684, -486, -290, -117], "900 K": [-739, -541, -344, -163]}, "c": {"300 K": [-583, -385, -194, -51], "600 K": [-663, -465, -269, -94], "900 K": [-707, -509, -312, -125]}}, "conductivity_over_relaxation_time_1e18_per_ohm_m_s": {"300 K": [0.03, 0.3, 3.0, 32], "600 K": [0.031, 0.31, 3.1, 31], "900 K": [0.03, 0.3, 3.0, 29]}, "conductivity_over_relaxation_time_by_axis_1e18_per_ohm_m_s": {"a": {"300 K": [0.024, 0.24, 2.5, 28], "600 K": [0.026, 0.26, 2.6, 28], "900 K": [0.027, 0.27, 2.7, 27]}, "c": {"300 K": [0.042, 0.42, 4.2, 38], "600 K": [0.04, 0.4, 4.0, 36], "900 K": [0.036, 0.36, 3.6, 32]}}, "fermi_level_above_the_conduction_band_bottom_eV": {"300 K": [-0.11, -0.05, 0.02, 0.18], "600 K": [-0.28, -0.16, -0.03, 0.16], "900 K": [-0.46, -0.29, -0.1, 0.13]}, "conductivity_mass_in_electron_masses": {"300 K": [0.94, 0.93, 0.92, 0.89], "600 K": [0.92, 0.92, 0.91, 0.92], "900 K": [0.94, 0.94, 0.94, 0.98]}, "seebeck_mass_in_electron_masses": {"300 K": [2.1, 2.1, 2.1, 2.0], "600 K": [2.0, 2.0, 2.0, 2.0], "900 K": [2.0, 2.0, 2.0, 2.0]}, "highest_power_factor_over_relaxation_time_1e10_W_per_m_K2_s": {"300 K": 14, "600 K": 37, "900 K": 64}, "doping_at_that_power_factor_per_cm3": {"300 K": 3e+20, "600 K": 6e+20, "900 K": 1e+21}, "seebeck_coefficient_at_that_power_factor_microvolt_per_K": {"300 K": -134, "600 K": -141, "900 K": -149}, "gap_of_these_bands_eV": 1.93}, "ground_state": {"method": "r²SCAN+rVV10", "program": "dft", "energy_above_hull_meV_per_atom": 0, "magnetic_order": "none"}, "notes_on_the_results": {"notes": ["The bands are r²SCAN's, corrected by a fit to HSE06's own levels at 58 k-points. Near the edges the fit misses a point that is left out of it by about 2 meV, on average.", "The bands have a gap of 1.93 eV, against a gap of 1.64 eV in r²SCAN with spin–orbit coupling.", "Within 0.3 eV of their bottom, the conduction bands have minima at the zone-boundary point k = (0, 0.5, 1) (3 valleys). Here k is in the reciprocal axes of the conventional cell. Valleys with a barrier of under 15 meV between them count as one.", "The highest power factor is sought among the dopings of 10¹⁷ to 10²¹ per cm³ that give the coefficient the carriers' own sign, and leave the Fermi level within 0.5 eV of the gap. At 900 K it is still rising at one of those limits.", "The remaining notes are on the crystal's structure and ground state.", "An estimate puts this formula's other structure higher. It rests on a stored DFT result in the DFT code's r²SCAN, shifted by a fit to the scale of the DFT code's r²SCAN+rVV10. Only the shift depends on a structure that a learned potential relaxed."]}, "run_times": {"this_property": ["r²SCAN single point, 2 runs (4 atoms): 3 s (100 k-points) and 6 s (400 k-points) on 4 vCPUs (AMD EPYC).", "r²SCAN single point with band energies, 3 runs (4 atoms, 100 k-points): from 5 s (bands at 19 k-points) to 7 s (bands at 80 k-points) on 4 vCPUs (AMD EPYC), summing to 18 s.", "r²SCAN+SOC single point with band energies, 5 runs (4 atoms, 100 k-points): from 7 s (bands at 10 k-points) to 11 s (bands at 50 k-points) on 4 vCPUs (Intel Xeon), summing to 45 s.", "r²SCAN+SOC single point with band energies (4 atoms, 100 k-points, bands at 127 k-points): 8 s on 16 vCPUs (AMD EPYC).", "Gaussian-process model of a hybrid's correction to the bands, 3 runs: 1 s each on 4 vCPUs (AMD EPYC), summing to 3 s.", "HSE06+SOC single point with band energies, 2 runs (4 atoms, 50 k-points, light settings): 32 s (bands at 28 k-points) and 47 s (bands at 20 k-points) on 16 vCPUs.", "BoltzTraP2, band interpolation and Boltzmann transport (4 atoms, 3 bands, 190 irreducible k-points): 12 s on 4 vCPUs (AMD EPYC).", "BoltzTraP2, band interpolation and search for valleys (4 atoms, 3 bands, 190 irreducible k-points): 8 s on 4 vCPUs (AMD EPYC).", "Together these used 30 vCPU-minutes."]}}